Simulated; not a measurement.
{"formula": "Zn3Ga7", "space_group": "C2/m", "property": "Bader charges", "method": {"name": "r²SCAN, with Bader's analysis of the density", "program": "our DFT code", "known_error": "In our tests on over 100 crystals, our DFT code's and VASP's mean charges of an element differed by 0.01 e in the median, and by about 0.3 e at most, in perchlorates, where our DFT code's match a calculation with all the electrons."}, "notes": ["A Bader charge is not an oxidation state: in a salt it's usually smaller, and in an alloy it also counts how the atoms share the space.", "Our own script averages the atoms' charges, and gives any maximum of the density on a bond between two like atoms of a non-metal or metalloid to those atoms.", "Electrons between the atoms, as in an electride, count as an atom's unless the density has a maximum there."], "values": {"mean_charges_e": {"Zn": 0.04, "Ga": -0.02}, "mean_basin_volumes_Å3": {"Zn": 15.7, "Ga": 17.9}}, "structure": {"cell": {"a": 8.087, "b": 5.09, "c": 8.608, "beta": 103.14}, "sites": [["Zn", "2a", 0, 0, 0], ["Zn", "4i", 0.1777, 0, 0.7941], ["Ga", "2c", 0, 0, 0.5], ["Ga", "4i", 0.1946, 0, 0.2946], ["Ga", "4i", 0.3877, 0, 0.6008], ["Ga", "4i", 0.3846, 0, 0.0874]], "relaxed_in": "r²SCAN", "starting_structure": "a calculated one from the Alexandria database"}, "ground_state": {"method": "r²SCAN", "program": "our DFT code", "energy_above_hull_meV_per_atom": 125, "magnetic_order": "none"}, "run_times": {"this_property": ["Our DFT code, r²SCAN single point with Bader charges (10 atoms, 500 k-points): 16 s on 16 vCPUs (Intel Xeon)."]}}